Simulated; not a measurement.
{"formula": "In2CrF5", "space_group": "P-1", "property": "phonon spectrum", "method": {"name": "harmonic phonons by finite displacements in r²SCAN+U+rVV10", "program": "The DFT code for the forces and phonopy 4.13 for the interpolation, with our own scripts for the force constants and sums", "known_error": "In our tests of r²SCAN on magnetic insulators, mostly with a U, the highest optical frequency at Γ, without any longitudinal shift, was typically 1% from the measured one and at worst 35% (17 crystals), and the entropy, which lacks the spins' part, up to 22% too low (4)."}, "notes": ["The force constants are from frozen waves at 8 distinct wavevectors, on a superlattice that is at least 11 Å across.", "The LO–TO splitting is from Born charges and ε∞ found by perturbation theory with PBEsol+U, on the crystal as relaxed in PBEsol+U, with a U of 2.8 eV on Cr, so the longitudinal modes and the highest frequency are less sure than the rest.", "The optical frequencies at Γ are without the shift of the longitudinal modes.", "The sums over the modes are given whether or not the crystal survives to each temperature, and leave out anharmonicity, thermal expansion and the spins' part.", "An instability between the calculated wavevectors could be missed, as could a weak one to a uniform strain.", "The Debye temperature is that of a Debye spectrum with the same mean frequency, and can lie far from the usual one, which rests on the sound waves.", "The dispersion's lines are in the reciprocal axes of the conventional cell, and run from Γ up to the wave that doubles the primitive cell. A point with * is interpolated, which is least sure for the lowest branches, and can make a real mode imaginary. At ζ = 0 the longitudinal modes have their shift for that direction.", "Wavevectors q are in the reciprocal axes of the conventional cell.", "The remaining notes are on the crystal's structure and ground state.", "In our tests on five chlorides and bromides, the gap in r²SCAN with a U was up to 1.5 eV too narrow. We have tested no fluoride, whose gap may be several eV too narrow.", "r²SCAN+U+rVV10 can choose the wrong magnetic order, or give one to a crystal that really has none."], "caution": "The crystal's structure or ground state is in some doubt; see the notes after the results.", "structure": {"cell": {"a": 5.505, "b": 7.258, "c": 7.449, "alpha": 114.78, "beta": 108.3, "gamma": 97.86}, "sites": [["In", "2i", 0.3155, 0.1075, 0.6271], ["In", "2i", 0.3366, 0.6521, 0.6723], ["Cr", "1a", 0, 0, 0], ["Cr", "1c", 0, 0.5, 0], ["F", "2i", 0.1466, 0.3866, 0.7916], ["F", "2i", 0.1415, 0.7784, 0.0319], ["F", "2i", 0.1866, 0.1883, 0.3044], ["F", "2i", 0.3079, 0.1105, 0.9674], ["F", "2i", 0.341, 0.5643, 0.2248]], "relaxed_in": "r²SCAN+U+rVV10 (U = 1 eV on Cr)", "starting_structure": "a guess, made by putting other elements into another crystal's structure, and relaxing or resizing it with learned potentials"}, "values": {"has_imaginary_modes": false, "highest_frequency_cm-1": 576, "optical_frequencies_at_gamma_cm-1": [33, 41, 43, 52, 61, 71, 75, 87, 88, 90, 92, 105, 106, 114, 120, 126, 139, 173, 176, 180, 183, 192, 203, 215, 220, 238, 245, 245, 260, 274, 284, 285, 305, 311, 405, 416, 437, 450, 479, 491, 493, 498, 502, 512, 554], "highest_longitudinal_frequency_at_gamma_cm-1": 575, "frequencies_at_zone_boundary_cm-1": {"q = (1/2, 1/2, 1/2)": [21, 40, 47, 53, 57, 61, 67, 69, 75, 81, 92, 100, 100, 106, 118, 121, 126, 128, 142, 148, 159, 165, 168, 195, 201, 204, 219, 225, 228, 242, 245, 262, 275, 287, 295, 298, 357, 369, 411, 424, 452, 456, 477, 497, 503, 521, 554, 555], "q = (1/2, 0, 1/2)": [24, 35, 42, 47, 51, 58, 65, 70, 71, 73, 92, 93, 98, 102, 108, 127, 129, 138, 145, 148, 149, 173, 178, 187, 197, 203, 211, 224, 232, 249, 250, 254, 264, 276, 288, 304, 309, 417, 424, 437, 445, 477, 493, 499, 500, 506, 538, 553], "q = (1/2, 0, 0)": [25, 28, 36, 41, 49, 52, 61, 61, 75, 85, 94, 94, 100, 106, 110, 114, 121, 127, 136, 146, 149, 175, 177, 191, 198, 203, 210, 223, 232, 252, 254, 263, 267, 278, 289, 305, 310, 417, 422, 436, 446, 477, 493, 497, 498, 500, 541, 553], "q = (0, 0, 1/2)": [29, 30, 42, 43, 47, 48, 54, 59, 67, 72, 81, 84, 99, 109, 110, 113, 125, 135, 137, 148, 173, 177, 179, 188, 194, 213, 219, 226, 236, 242, 245, 252, 264, 272, 289, 302, 308, 402, 428, 443, 447, 480, 493, 500, 500, 516, 554, 576], "q = (0, 1/2, 1/2)": [29, 35, 40, 42, 50, 58, 61, 70, 70, 76, 90, 97, 98, 102, 103, 109, 113, 130, 137, 156, 159, 173, 180, 181, 201, 207, 221, 230, 235, 242, 247, 252, 279, 289, 294, 299, 361, 370, 406, 422, 458, 461, 480, 492, 504, 518, 558, 562], "q = (0, 1/2, 0)": [30, 39, 44, 48, 50, 60, 70, 71, 72, 79, 80, 86, 88, 95, 102, 110, 114, 128, 135, 140, 162, 165, 187, 193, 194, 217, 224, 231, 231, 242, 246, 259, 278, 280, 299, 310, 357, 375, 402, 418, 455, 463, 481, 501, 502, 519, 558, 562], "q = (1/2, 1/2, 0)": [34, 40, 48, 57, 58, 60, 67, 70, 75, 78, 84, 90, 98, 99, 118, 122, 124, 135, 137, 142, 153, 162, 165, 191, 199, 214, 215, 224, 240, 241, 261, 261, 274, 283, 289, 296, 358, 369, 409, 413, 453, 460, 477, 498, 503, 525, 555, 555]}, "dispersion_cm-1": {"(ζ, 0, 0)": {"ζ = 0": [0, 0, 0, 33, 41, 43, 52, 62, 71, 75, 87, 88, 92, 95, 105, 114, 120, 126, 138, 141, 173, 176, 179, 183, 192, 204, 217, 228, 238, 245, 248, 260, 275, 284, 287, 305, 311, 405, 416, 438, 450, 490, 492, 495, 498, 502, 552, 554], "ζ = 1/4*": [18, 25, 33, 39, 47, 53, 56, 64, 68, 82, 84, 88, 96, 99, 102, 112, 120, 132, 138, 147, 155, 174, 178, 184, 195, 205, 217, 224, 237, 249, 254, 263, 273, 276, 289, 304, 311, 410, 418, 437, 449, 484, 493, 494, 500, 501, 546, 554], "ζ = 1/2": [25, 28, 36, 41, 49, 52, 61, 61, 75, 85, 94, 94, 100, 106, 110, 114, 121, 127, 136, 146, 149, 175, 177, 191, 198, 203, 210, 223, 232, 252, 254, 263, 267, 278, 289, 305, 310, 417, 422, 436, 446, 477, 493, 497, 498, 500, 541, 553]}, "(0, ζ, 0)": {"ζ = 0": [0, 0, 0, 33, 41, 43, 59, 71, 71, 75, 88, 89, 90, 92, 105, 114, 119, 126, 132, 141, 173, 178, 179, 183, 192, 204, 215, 221, 238, 245, 250, 269, 284, 285, 294, 305, 311, 405, 416, 438, 450, 479, 492, 498, 500, 507, 543, 554], "ζ = 1/4*": [23, 26, 37, 43, 46, 51, 59, 67, 72, 78, 84, 89, 91, 95, 101, 109, 118, 126, 134, 141, 170, 173, 180, 184, 193, 213, 216, 226, 234, 244, 250, 264, 281, 284, 297, 309, 323, 403, 413, 418, 455, 469, 481, 497, 506, 518, 548, 560], "ζ = 1/2": [30, 39, 44, 48, 50, 60, 70, 71, 72, 79, 80, 86, 88, 95, 102, 110, 114, 128, 135, 140, 162, 165, 187, 193, 194, 217, 224, 231, 231, 242, 246, 259, 278, 280, 299, 310, 357, 375, 402, 418, 455, 463, 481, 501, 502, 519, 558, 562]}, "(0, 0, ζ)": {"ζ = 0": [0, 0, 0, 33, 41, 43, 53, 63, 71, 75, 88, 90, 92, 93, 105, 114, 119, 126, 139, 149, 173, 178, 180, 183, 192, 207, 215, 226, 238, 245, 245, 261, 279, 284, 291, 305, 311, 405, 416, 437, 450, 481, 493, 496, 498, 511, 554, 575], "ζ = 1/4*": [22, 27, 29, 33, 42, 45, 57, 63, 65, 73, 83, 88, 95, 103, 108, 116, 122, 128, 139, 147, 173, 178, 181, 185, 189, 210, 216, 225, 238, 244, 248, 261, 264, 279, 290, 304, 310, 404, 423, 441, 449, 481, 493, 497, 500, 513, 555, 575], "ζ = 1/2": [29, 30, 42, 43, 47, 48, 54, 59, 67, 72, 81, 84, 99, 109, 110, 113, 125, 135, 137, 148, 173, 177, 179, 188, 194, 213, 219, 226, 236, 242, 245, 252, 264, 272, 289, 302, 308, 402, 428, 443, 447, 480, 493, 500, 500, 516, 554, 576]}}, "density_of_states": {"bin_width_cm-1": 40, "percent_of_modes": [5, 14, 14, 9, 9, 9, 9, 6, 1, 1, 5, 5, 7, 4, 1]}, "mean_frequency_cm-1": 228, "mean_frequency_by_element_cm-1": {"In": 72, "Cr": 331, "F": 270}, "debye_temperature_of_the_mean_frequency_K": 437, "widest_gap_cm-1": 8, "branch_groups": [{"branches": 37, "range_cm-1": [0, 361], "kinetic_energy_percent": {"F": 59, "In": 32}}, {"branches": 11, "range_cm-1": [369, 576], "kinetic_energy_percent": {"F": 73, "Cr": 27}}], "zero_point_energy_meV_per_atom": 42.4, "vibrational_free_energy_meV_per_atom": {"50 K": 41, "100 K": 37, "200 K": 19, "298 K": -10, "600 K": -136, "1000 K": -362}, "vibrational_entropy_J_per_K_mol_atoms": {"50 K": 4.9, "100 K": 11.9, "200 K": 23.3, "298 K": 31.5, "600 K": 47.7, "1000 K": 60.2}, "isochoric_heat_capacity_J_per_K_mol_atoms": {"50 K": 7.2, "100 K": 13.2, "200 K": 19.3, "298 K": 21.9, "600 K": 24.1, "1000 K": 24.6}, "isochoric_specific_heat_at_298_K_J_per_g_K": 0.465, "mean_on_site_force_constant_N_per_m": {"In": 46, "Cr": 426, "F": 104}, "rms_displacement_along_one_axis_at_298_K_Å": {"In": 0.166, "Cr": 0.108, "F": 0.143}, "rms_displacement_along_one_axis_at_0_K_Å": {"In": 0.051, "Cr": 0.042, "F": 0.069}, "rms_displacement_by_axis_at_298_K_Å": {"In": {"a": 0.162, "b": 0.161, "c": 0.177}, "Cr": {"a": 0.101, "b": 0.087, "c": 0.113}, "F": {"a": 0.137, "b": 0.13, "c": 0.147}}}, "ground_state": {"method": "r²SCAN+U+rVV10", "program": "dft", "energy_above_hull_meV_per_atom": 15, "magnetic_order": "ferromagnetic", "kind_of_order_is_decided_in_this_method": false}, "notes_on_the_results": {"notes": ["The zone's boundary is listed only where a wave doubles the cell. The softest mode there has 88% of its kinetic energy on In. In moves furthest.", "The forces are those of its calculated ferromagnetic order at 0 K.", "The remaining notes are on the crystal's structure and ground state.", "The magnetic order is undecided, since the lowest states are too close to rank with confidence.", "The gap depends on the order: in r²SCAN+U+rVV10 and on the same k-points, another state, with opposed spins and no net moment, has a gap that is 0.12 eV wider."]}, "run_times": {"this_property": ["r²SCAN+U+rVV10 single point, 234 runs (spin-polarised): from 46 s (16 atoms, 288 k-points) to 3.9 min (32 atoms, 144 k-points) on 16 vCPUs (AMD EPYC), summing to 8.3 h.", "PBEsol+U single point, 4 runs (16 atoms, 36 k-points, spin-polarised): from 14 s to 16 s on 4 vCPUs (AMD EPYC), summing to 58 s.", "PBEsol+U single point (16 atoms, 256 k-points, spin-polarised): 30 s on 16 vCPUs (AMD EPYC).", "PBEsol+U search for the lowest filling of the orbitals, 2 runs (16 atoms, 12 k-points, spin-polarised, light settings): 7 to 10 s each on 4 vCPUs (AMD EPYC).", "PBEsol+U relaxation, 3 runs (16 atoms, spin-polarised): from 23 s to 28 s (both of those: 80 k-points, 6 steps) on 16 vCPUs (AMD EPYC), summing to 74 s.", "PBEsol+U single point with band energies, 2 runs (16 atoms, 175 k-points, spin-polarised): 20 s (bands at 44 k-points) and 46 s (bands at 296 k-points) on 16 vCPUs (AMD EPYC).", "PBEsol+U DFPT permittivity and Born charges with their ground state (16 atoms, 175 k-points, 288-point k-mesh for the density and further k-points of its own for the field's response, spin-polarised): 6.0 min on 32 vCPUs (AMD EPYC).", "phonopy, phonon spectrum and thermal properties from given force constants (16 atoms): 24 s on 4 vCPUs (Intel Xeon).", "phonopy, phonon density of states from given force constants (16 atoms): 9 s on 4 vCPUs (Intel Xeon).", "phonopy, phonon dispersion from given force constants (16 atoms): 1 s on 4 vCPUs (Intel Xeon).", "Together these used 136 vCPU-hours."]}}